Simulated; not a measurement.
{"title": "H₂O replacing H on (*O)₃SiH, on α-cristobalite SiO₂(101) with 4.9 Si–H per nm²", "sort": "exchange of an end group", "process": "chemical etching, by neutral molecules or atoms in a vacuum, with no ions, light or solvent", "equation": "(*O)₃SiH + H₂O(g) → (*O)₃Si(OH) + H₂(g)", "notation": "A star marks an atom that is bound to the rest of the solid, a dot a dangling bond, and (g) one molecule or atom in the gas.", "surface": "α-cristobalite SiO₂(101) with 4.9 Si–H per nm².", "molecules": ["H₂O, water"], "series": [{"series": "A molecule breaks one of a surface atom's bonds (the proton's relay: none; the surface: α-cristobalite SiO₂(101) with 4.9 Si–H per nm²; the site: 1; the bond: to H; the atom's end groups: H; the atom's bonds to the solid: 3)", "what_changes": "the etchant", "here": "H₂O"}, {"series": "A molecule breaks one of a surface atom's bonds (the etchant: H₂O; the proton's relay: none; the atom's end groups: H; the atom's bonds to the solid: 3; the kind of bond: an end group's)", "what_changes": "the surface and its site", "here": "α-cristobalite SiO₂(101) with 4.9 Si–H per nm²; site 1; (*O)₃SiH; bond to H"}], "method": {"slab": "The slab was cut from the bulk crystal, with two sheets of tetrahedra. Its lowest layers are held at the bulk's places, and their cut bonds are capped with H. Its top was annealed with the learned potential PET-MAD-S 1.6, and r²SCAN+rVV10 then chose among several forms. For this record DFT relaxed all but the 40 held atoms of the slab's 104 (Si₃₂H₁₆O₅₆), in a periodic cell of 12.86 by 12.86 Å at 99° (1.63 nm²) that is 22.5 Å high. The cell's sides and the held atoms' places were set beforehand, with our DFT code, another plane-wave PAW code.", "dft": "Plane-wave PAW DFT in VASP 6.6.1, with a cutoff of 500 eV, the Γ point alone, Gaussian smearing of 0.01 eV and a dipole correction. Each gas is one molecule in a box, at the same cutoff. The PAW datasets are VASP's H_GW, O_GW_new and Si, whose projectors are applied in real space on slabs. Structures were converged on r²SCAN+rVV10's own forces, to 0.03 eV/Å unless a doubt says otherwise, by our optimiser, in which a learned potential only chooses the next point. Each energy is then a single point from a fresh start, with its total moment held at a whole number. Where a closed shell on a slab had orbitals that polarise easily, or a narrow gap, a start with opposed moments was tried too, and a triplet if that won, if the gap was narrow or, in r²SCAN+rVV10, if one atom had filled and empty levels close together. A molecule with a small gap was tried at other total moments. Other methods began from r²SCAN+rVV10's moments, and on a slab kept an open shell's total. The lowest state is given, and that search can miss a lower one. The values in HSE06-D3(BJ), rev-vdW-DF2 and RPBE are such single points on r²SCAN+rVV10's structures, and not those methods' own minima or saddles. RPBE has no dispersion term, so can put a state that dispersion binds, as it does a large adsorbed molecule, far too high. Short launches in RPBE start each run, seed its spins, and print the charges of r²SCAN+rVV10's orbitals, which they then hold still. Their energies and forces, of which VASP can warn, aren't used. HSE06's exact exchange is on VASP's coarser grid (PRECFOCK = Fast), which by an estimate puts about 1% of such cases off by 0.02 to 0.05 eV, or over 10% of a small value.", "search": "Paths were searched with the potential PET-MAD (PET-MAD-S 1.6, learned from r²SCAN without spin), with D3(BJ) added. From 1 choice of reacting atoms it relaxed 112 poses with the bonds half made, tried to climb from 16 of them to saddles, and drove the bonds from 10 other starts, and found 26 paths, repeats included. 6 of the lowest paths were then tried in DFT. The record gives one that runs downhill from the gas if there is one, and otherwise the lowest, preferring those without side reactions. Each saddle has a negative curvature in DFT, and was followed down on both sides. A lower path, or another reaction altogether, may exist. Any barrier between the gas and the path's start wasn't searched for in DFT. Beside those counts, a second search from 40 new starts, with another learned potential, offered DFT two further paths. The lowest product was also sought by a second search, from new starts.", "clusters": "A value “on a cluster” is the slab's in HSE06-D3(BJ), plus the named method's less HSE06-D3(BJ)'s on H6O4Si, which is cut from each structure around the reacting atoms, with H on its 3 cut bonds. A gas is its own cluster. Those runs are PySCF's, all-electron and scalar-relativistic (X2C), with density fitting and no counterpoise correction. The functionals are in x2c-TZVPPall with added diffuse functions, and the VV10 and rVV10 terms are evaluated on densities that were converged without them. CCSD(T) is on restricted Hartree–Fock orbitals in x2c-TZVPPall, with a frozen core, and without the empty natural orbitals that MP2 and HSE06 hardly fill. MP2 adds those orbitals and the step to x2c-QZVPPall with diffuse functions, without extrapolating. Whatever the cluster leaves out, such as most of a molecule's binding by dispersion, stays the hybrid's. As a test of the cut, the change from r²SCAN+rVV10 to HSE06-D3(BJ) in the barrier differs by 0.06 eV between cluster and slab, or 4% of that value. In six steps of deposition, ωB97M-V's values on a cluster lay a mean 0.07 eV (6%) from its values on the whole slab in our DFT code, mostly binding more, and 0.19 eV (25%) for one adsorption.", "zero_point_terms": "They are harmonic, from the vibrations of 8 atoms at and around the reacting bonds, with all the others held. DFT's are from central differences of 0.03 Å, which soften the turning of an X–H, so that a free H₂'s or HF's reads up to about 200i cm⁻¹. "}, "known_errors": ["Where 17 saddles from the same search were set against experiments, mostly for small molecules on silicon and metals, r²SCAN+rVV10's energy from the gas was off by 0.38 eV on average (70% of their mean size), and too low in 16. Against seven measured activation energies of eliminations from silanes, halodisilanes and germanes in the gas, r²SCAN+rVV10 with zero-point terms was off by 0.18 eV on average (8%), and missed our mark on the changes between like reactions (0.28 eV off, or about 100% of their mean size). On those molecules ωB97M-V (7%) and CCSD(T) (5%) met our marks. The highest step of one atom's removal didn't predict the measured activation energies of eight whole etches of Si and SiO₂, and missed our mark. Three of those, all by halogens or their atoms, had a stage for which no path to a stable product was found, and the other five were off by 0.8 eV on average (about 80%). These checks, and any counts of repeated searches, are from calculations in our DFT code, another code. The quickest 26 of 28 steps that were searched afresh in both codes had the same sort of outcome, though in one a search found only a part of the path. Their r²SCAN+rVV10 barriers and other energies differed by a mean 0.018 eV (under 2%), and by at most 0.05 eV but for two reaction energies (0.13 and 0.28 eV), whose searches probably found different products. The other 2 weren't compared.", "In a random 44 steps with a whole barrier, a harder search from another seed moved that by a mean 0.04 eV (3%), and lowered no highest saddle by over 0.05 eV, but in two it found only a barrier 0.3 or 0.5 eV (5 or 48%) higher. Of eight with a partial or stray path, it lowered one by 1.05 eV (75% of those barriers' mean). Of 11 with no barrier, it gave a saddle in one. ", "Energies are electronic ones, extrapolated to no smearing, with no zero-point, thermal or entropy terms and no spin–orbit coupling. They hold for this slab and coverage, and the slab's size wasn't varied for this case."], "reacting_bonds": {"mechanism_searched": "The reacting Si atom gains OH, and the H atom from which it parts gains H.", "site_and_mechanism": "directly", "bonds_to_form": ["Si81–O105", "H101–H106"], "bonds_to_break": ["O105–H106", "Si81–H101"]}, "outcome": "One saddle was found on the path.", "values": [{"quantity": "barrier", "definition": "The energy of the saddle less that of the path's start.", "eV": {"r²SCAN+rVV10": 1.6, "CCSD(T) on a cluster": 1.81, "HSE06-D3(BJ)": 1.64, "rev-vdW-DF2": 1.56, "RPBE": 1.67, "ωB97M-V on a cluster": 1.69}, "agreement": "The slab's 3 methods with dispersion span 0.08 eV, or 5% of r²SCAN+rVV10's value.", "zero_point_term_to_add_eV": {"r²SCAN+rVV10": -0.08}}, {"quantity": "saddle's energy from the gas", "definition": "The energy of the saddle less that of the reactants apart. It's negative where the saddle lies below the gas's level.", "eV": {"r²SCAN+rVV10": 1.31, "CCSD(T) on a cluster": 1.63, "HSE06-D3(BJ)": 1.44, "rev-vdW-DF2": 1.33, "RPBE": 1.74, "ωB97M-V on a cluster": 1.5}, "agreement": "The slab's 3 methods with dispersion agree on the sign, and span 0.13 eV, or 10% of r²SCAN+rVV10's value. RPBE, without dispersion, has the same sign as r²SCAN+rVV10.", "zero_point_term_to_add_eV": {"r²SCAN+rVV10": -0.02}}, {"quantity": "reverse barrier", "definition": "The energy of the saddle less that of the path's end.", "eV": {"r²SCAN+rVV10": 2.45, "CCSD(T) on a cluster": 2.72, "HSE06-D3(BJ)": 2.45, "rev-vdW-DF2": 2.37, "RPBE": 2.48, "ωB97M-V on a cluster": 2.58}, "agreement": "The slab's 3 methods with dispersion span 0.08 eV, or 3% of r²SCAN+rVV10's value.", "zero_point_term_to_add_eV": {"r²SCAN+rVV10": 0.11}}, {"quantity": "largest rise", "definition": "Each method's own largest rise from one state to a later one, between the reactants and the products, among the states that it calculated. In r²SCAN+rVV10 it's from the path's start to the saddle.", "eV": {"r²SCAN+rVV10": 1.6, "CCSD(T) on a cluster": 1.81, "HSE06-D3(BJ)": 1.64, "rev-vdW-DF2": 1.56, "RPBE": 1.74, "ωB97M-V on a cluster": 1.69}, "agreement": "The slab's 3 methods with dispersion span 0.08 eV, or 5% of r²SCAN+rVV10's value.", "zero_point_term_to_add_eV": {"r²SCAN+rVV10": -0.08}}, {"quantity": "adsorption energy", "definition": "The energy of the path's start less that of the reactants apart. It's negative where the gas binds, before it reacts. Only places near the reacting sites were searched.", "eV": {"r²SCAN+rVV10": -0.28, "CCSD(T) on a cluster": -0.19, "HSE06-D3(BJ)": -0.21, "rev-vdW-DF2": -0.23, "RPBE": 0.07, "ωB97M-V on a cluster": -0.19}, "agreement": "The slab's 3 methods with dispersion agree on the sign, and span 0.07 eV, or 25% of r²SCAN+rVV10's value. RPBE, without dispersion, has the opposite sign to r²SCAN+rVV10.", "zero_point_term_to_add_eV": {"r²SCAN+rVV10": 0.06}}, {"quantity": "reaction energy", "definition": "The energy of the products apart less that of the reactants apart. It's negative where the step releases energy. The surface after was relaxed from this path's end, and may not be in its lowest form.", "eV": {"r²SCAN+rVV10": -1.08, "CCSD(T) on a cluster": -1.02, "HSE06-D3(BJ)": -0.94, "rev-vdW-DF2": -0.98, "RPBE": -0.78, "ωB97M-V on a cluster": -1.01}, "agreement": "The slab's 3 methods with dispersion agree on the sign, and span 0.14 eV, or 13% of r²SCAN+rVV10's value. RPBE, without dispersion, has the same sign as r²SCAN+rVV10.", "zero_point_term_to_add_eV": {"r²SCAN+rVV10": -0.16}}, {"quantity": "reaction energy before anything leaves", "definition": "The energy of the path's end less that of the reactants apart.", "eV": {"r²SCAN+rVV10": -1.14, "CCSD(T) on a cluster": -1.09, "HSE06-D3(BJ)": -1.01, "rev-vdW-DF2": -1.04, "RPBE": -0.74, "ωB97M-V on a cluster": -1.08}, "agreement": "The slab's 3 methods with dispersion agree on the sign, and span 0.13 eV, or 11% of r²SCAN+rVV10's value. RPBE, without dispersion, has the same sign as r²SCAN+rVV10.", "zero_point_term_to_add_eV": {"r²SCAN+rVV10": -0.14}}, {"quantity": "desorption energy of what leaves", "definition": "The energy of the products apart less that of the path's end. It includes the surface's relaxation afterwards, and no barrier to it was searched for.", "eV": {"r²SCAN+rVV10": 0.06, "CCSD(T) on a cluster": 0.07, "HSE06-D3(BJ)": 0.08, "rev-vdW-DF2": 0.06, "RPBE": -0.04, "ωB97M-V on a cluster": 0.07}, "agreement": "The slab's 3 methods with dispersion agree on the sign, and span 0.02 eV. RPBE, without dispersion, has the opposite sign to r²SCAN+rVV10.", "zero_point_term_to_add_eV": {"r²SCAN+rVV10": -0.02}}], "rate_constants": {"about": "log₁₀ of rates in s⁻¹ over one saddle at one site, by harmonic transition-state theory. Each takes its method's energies, and r²SCAN+rVV10's quantum vibrations of the atoms that the zero-point terms cover, with those under 50 cm⁻¹ raised to that. The spread is that of the methods with dispersion. It isn't the whole error, since tunnelling, other paths, anharmonic motion and the other atoms' entropy are left out. None is given where a barrier is too low for the theory, or from a molecule that the method binds by under 3kT. They haven't been checked against measurements, and aren't rates of growth or etching.", "tables": [{"of": "From the gas over the saddle. It's for a free site and an ideal gas at 1 Torr, and holds while adsorbed molecules mostly desorb again. None is given where they would mostly fill the site.", "rates": [{"celsius": 25, "log10_per_second": {"r²SCAN+rVV10": -19.4, "CCSD(T) on a cluster": -24.6, "HSE06-D3(BJ)": -21.4, "rev-vdW-DF2": -19.6, "RPBE": -26.6, "ωB97M-V on a cluster": -22.5}, "spread_in_decades": 5.2}, {"celsius": 250, "log10_per_second": {"r²SCAN+rVV10": -10.2, "CCSD(T) on a cluster": -13.2, "HSE06-D3(BJ)": -11.3, "rev-vdW-DF2": -10.3, "RPBE": -14.3, "ωB97M-V on a cluster": -11.9}, "spread_in_decades": 3.0}, {"celsius": 600, "log10_per_second": {"r²SCAN+rVV10": -5.1, "CCSD(T) on a cluster": -6.9, "HSE06-D3(BJ)": -5.8, "rev-vdW-DF2": -5.2, "RPBE": -7.6, "ωB97M-V on a cluster": -6.2}, "spread_in_decades": 1.8}]}, {"of": "From the path's start over the saddle. The molecule can desorb instead, so this doesn't rank gases by how readily they react.", "rates": [{"celsius": 25, "log10_per_second": {"r²SCAN+rVV10": -14.0, "CCSD(T) on a cluster": -17.6, "HSE06-D3(BJ)": -14.7, "rev-vdW-DF2": -13.3, "RPBE": null, "ωB97M-V on a cluster": -15.6}, "spread_in_decades": 4.3}, {"celsius": 250, "log10_per_second": {"r²SCAN+rVV10": -3.3, "CCSD(T) on a cluster": null, "HSE06-D3(BJ)": -3.7, "rev-vdW-DF2": -2.9, "RPBE": null, "ωB97M-V on a cluster": null}}]}]}, "notes": ["A separate search over sites and conformers found no product of this equation alone that lies more than 0.05 eV below this path's."], "states": {"about": "All of these are r²SCAN+rVV10's, unless a key names another method. An atom's number is its place in the cell, and a bonded neighbour is any atom within about 1.3 times the sum of the covalent radii, which at a saddle can be a mere contact. Energies count from the surface before the step, with any arriving gas far away. An imaginary wavenumber is from DFT's curvature along a direction that the optimiser's model gave, so its size is roughly a lower limit. Stiff vibrations are the harmonic ones above 1300 cm⁻¹, of the atoms around the reacting bonds alone. A slab's gap and edges are those of the whole thin slab at its k-points, surface states and underside included, so they aren't the material's own. Where a molecule has no bound empty level, its LUMO is a state of its box. The dipole is the whole cell's, and is positive where its positive end is on top. Bader's charges are from VASP's smooth valence density, in basins that critic2 found, and in tests lay up to 0.23 e from those of our DFT code (about 6% of Si's, and 10% of H's). ", "in_order": [{"state": "the surface before the step", "is": "a minimum", "lengths_Å": {"Si81–H101": 1.47}, "stiff_vibrations_per_cm": [2307], "bonded_neighbours_Å": {"Si81": "H101 1.47, O85 1.62, O78 1.62, O57 1.63", "H101": "Si81 1.47"}, "bader_charges_e": {"Si81": 3.11, "H101": -0.65}, "gap_eV": {"r²SCAN+rVV10": 7.39, "HSE06-D3(BJ)": 8.43}, "band_edges_from_the_vacuum_eV": {"r²SCAN+rVV10": {"highest_filled": -8.13, "lowest_empty": -0.74}, "HSE06-D3(BJ)": {"highest_filled": -8.94, "lowest_empty": -0.51}}, "dipole_e_Å": 0.07}, {"state": "the arriving gas", "is": "a molecule of H₂O", "lengths_Å": {"O105–H106": 0.96}, "stiff_vibrations_per_cm": [1629, 3778, 3882], "bonded_neighbours_Å": {"O105": "H106 0.96, H107 0.96", "H106": "O105 0.96"}, "bader_charges_e": {"O105": -1.25, "H106": 0.62}, "homo_lumo_gap_eV": {"r²SCAN+rVV10": 7.19, "HSE06-D3(BJ)": 7.95}}, {"state": "the path's start", "is": "a minimum", "energy_eV": -0.28, "lengths_Å": {"Si81–O105": 3.92, "H101–H106": 3.86, "O105–H106": 0.96, "Si81–H101": 1.47}, "stiff_vibrations_per_cm": [1628, 2299, 3706, 3846], "bonded_neighbours_Å": {"Si81": "H101 1.47, O78 1.62, O57 1.62, O85 1.63", "H101": "Si81 1.47", "O105": "H106 0.96, H107 0.97", "H106": "O105 0.96"}, "bader_charges_e": {"Si81": 3.11, "H101": -0.66, "O105": -1.26, "H106": 0.63, "sum over the atoms from the gas": -0.01}, "gap_eV": {"r²SCAN+rVV10": 6.89, "HSE06-D3(BJ)": 7.84}, "dipole_e_Å": 0.21}, {"state": "the saddle", "is": "a saddle", "energy_eV": 1.31, "lengths_Å": {"Si81–O105": 1.84, "H101–H106": 1.13, "O105–H106": 1.13, "Si81–H101": 1.69}, "angles_deg": {"H106–O105–Si81": 73, "H101–Si81–O105": 72, "O105–H106–H101": 133, "Si81–H101–H106": 80}, "imaginary_wavenumber_per_cm": 1162, "stiff_vibrations_per_cm": [1359, 1725, 2090, 3607], "bonded_neighbours_Å": {"Si81": "O85 1.63, O78 1.63, O57 1.67, O105 1.84, H101 1.69, H106 1.86", "H101": "Si81 1.69", "O105": "H107 0.97, H106 1.13, Si81 1.84", "H106": "O105 1.13, Si81 1.86"}, "bader_charges_e": {"Si81": 3.2, "H101": -0.57, "O105": -1.37, "H106": 0.53}, "gap_eV": {"r²SCAN+rVV10": 6.65, "HSE06-D3(BJ)": 7.35}, "dipole_e_Å": 0.21}, {"state": "the path's end", "is": "a minimum", "energy_eV": -1.14, "lengths_Å": {"Si81–O105": 1.62, "H101–H106": 0.74, "O105–H106": 3.24, "Si81–H101": 3.58}, "stiff_vibrations_per_cm": [3856, 4353], "bonded_neighbours_Å": {"Si81": "O78 1.61, O85 1.62, O105 1.62, O57 1.62", "H101": "H106 0.74", "O105": "H107 0.96, Si81 1.62", "H106": "H101 0.74"}, "bader_charges_e": {"Si81": 3.25, "H101": 0.01, "O105": -1.44, "H106": -0.01}, "gap_eV": {"r²SCAN+rVV10": 7.32, "HSE06-D3(BJ)": 8.22}, "dipole_e_Å": 0.11}, {"state": "the surface after the step", "is": "a minimum", "lengths_Å": {"Si81–O105": 1.62}, "stiff_vibrations_per_cm": [3855], "bonded_neighbours_Å": {"Si81": "O78 1.61, O85 1.62, O105 1.62, O57 1.62", "O105": "H107 0.96, Si81 1.62"}, "bader_charges_e": {"Si81": 3.24, "O105": -1.44}, "gap_eV": {"r²SCAN+rVV10": 7.3, "HSE06-D3(BJ)": 8.19}, "band_edges_from_the_vacuum_eV": {"r²SCAN+rVV10": {"highest_filled": -8.06, "lowest_empty": -0.76}, "HSE06-D3(BJ)": {"highest_filled": -8.9, "lowest_empty": -0.71}}, "dipole_e_Å": 0.11}, {"state": "the leaving gas", "is": "a molecule of H₂", "lengths_Å": {"H101–H106": 0.74}, "stiff_vibrations_per_cm": [4384], "bonded_neighbours_Å": {"H101": "H106 0.74", "H106": "H101 0.74"}, "bader_charges_e": {"H101": 0.0, "H106": 0.0}, "homo_lumo_gap_eV": {"r²SCAN+rVV10": 10.86, "HSE06-D3(BJ)": 11.46}}]}, "structures": {"about": "Positions in Å of the reacting groups and the atoms that hold them, with the vacuum along +z. The minima and saddles are r²SCAN+rVV10's. The slab is periodic in its plane, so two bonded atoms may be printed a cell apart.", "the path's start": "O57 5.36 10.99 11.77; O78 3.95 13.11 12.37; Si81 5.22 12.21 12.82; O85 6.57 13.11 12.84; H101 5.02 11.71 14.19; O105 8.71 11.82 14.56; H106 8.64 12.16 15.46; H107 7.95 12.18 14.10", "the saddle": "O57 5.35 11.17 11.69; O78 3.78 12.96 12.44; Si81 5.17 12.26 12.94; O85 6.51 13.18 12.85; H101 4.82 12.89 14.47; O105 5.45 10.94 14.19; H106 5.26 11.90 14.76; H107 6.32 10.50 14.12", "the path's end": "O57 5.34 11.09 11.69; O78 3.84 13.09 12.40; Si81 5.16 12.25 12.81; O85 6.47 13.20 12.84; H101 4.54 15.26 14.65; O105 4.89 11.65 14.28; H106 5.03 14.81 15.00; H107 5.64 11.29 14.77"}, "run_times": ["search for the step's paths with the learned potential PET-MAD and D3(BJ) (107 atoms): 1,552 s on 16 vCPUs (Intel Xeon).", "starts for a second search with the learned potential PET-MAD and D3(BJ) (107 atoms): 327 s on 8 vCPUs (AMD EPYC).", "searches for saddles and their ends with a learned potential, and not DFT (107 atoms): 43 s on one shared H100.", "single points on a second search's paths with the learned potential PET-MAD and D3(BJ) (107 atoms): 84 s on 4 vCPUs (AMD EPYC).", "search for the lowest product with the learned potential PET-MAD and D3(BJ) (107 atoms): 245 s on 16 vCPUs (Intel Xeon).", "first guesses at the step's saddles with the learned potential PET-MAD and D3(BJ) (107 atoms): 315 s on 16 vCPUs (Intel Xeon).", "relaxations with a learned potential, and not DFT (105 atoms): 22 s on one shared H100.", "checks of the proposed structures with the learned potential PET-MAD and D3(BJ) (107 atoms): 27 s on 8 vCPUs (AMD EPYC).", "single points of a molecule or a capped cluster in HSE06-D3(BJ), ωB97M-V, r²SCAN+rVV10, in a triple-zeta basis, in PySCF, 7 runs (2 to 11 atoms): 4 to 76 s each on 8 vCPUs (AMD EPYC, Intel Xeon).", "CCSD(T) of a molecule or a capped cluster in a triple-zeta basis, with MP2 in a quadruple-zeta one, in PySCF, 7 runs (2 to 11 atoms): 4 to 71 s each on 8 vCPUs (AMD EPYC, Intel Xeon)."]}